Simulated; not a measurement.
{"formula": "Na4BaO3", "space_group": "Cc", "property": "relaxed structure and formation energy", "method": {"name": "r²SCAN", "program": "dft", "known_error": "On oxides and halides in our tests, it missed measured formation enthalpies by 0.07 eV per atom and volumes by 1% on average. Its competing phases and elements may have used any of our builds. Put on one zero, their energies agreed within 0.13 meV per atom in nine of ten, but about one magnetic run in fifty ended in another state."}, "notes": ["The hull is built from a list of measured and predicted phases of these elements, in the same method. Most of those were relaxed by a learned potential and then loosely by DFT, which in a few left the potential's cell as it was.", "A label such as Na1 counts that element's sites, in the structure's order.", "The formation energy is relative to bcc Na, bcc Ba and O₂ molecules.", "The relaxed crystal is itself among the listed phases, one from the Materials Project.", "The gap in r²SCAN is typically 20 to 30% too narrow, by our tests."], "caution": "Some of these results are doubtful; see the notes after them.", "values": {"formation_energy_eV_per_atom": -1.628, "energy_above_hull_meV_per_atom": 79, "cohesive_energy_eV_per_atom": 3.49, "band_gap_eV": 2.13, "gap_is_direct": false, "least_direct_gap_eV": 2.16, "density_g_per_cm3": 3.24, "volume_Å3_per_atom": 17.75, "magnetic_order": "none", "dimensions_of_bonding": 3, "is_polar": true, "nearest_neighbours_Å": {"Na–O": 2.22, "Ba–O": 2.56}, "neighbours": {"Na1 and Na4": "3 O at 2.22 to 2.38 Å [distorted NaO₃ trigonal plane]", "Na2": "4 O at 2.31 to 2.60 Å [NaO₄ tetrahedron, uneven bonds, angles 96 to 123°]", "Na3": "4 O (3 at 2.26 to 2.38 and 1 at 3.12 Å) and 6 Na at 2.96 to 3.31 Å", "Ba": "4 O at 2.56 to 2.60 Å [BaO₄ tetrahedron, angles 99 to 124°]", "O1 and O2": "5 Na at 2.23 to 2.44 Å and 1 Ba at 2.56 to 2.58 Å", "O3": "4 Na (2 at 2.22, 1 at 2.60 and 1 at 3.12 Å, the nearest two 170° apart) and 2 Ba at 2.57 and 2.60 Å"}, "shortest_distances_of_other_pairs_Å": {"Na–Na": 2.69, "Na–Ba": 3.24}, "lowest_mixture_of_other_formulas": [{"formula": "Na2O", "space_group": "Fm-3m", "share_of_atoms": 0.75, "formation_energy_eV_per_atom": -1.356, "structure_is_from": "the Materials Project"}, {"formula": "BaO", "space_group": "Fm-3m", "share_of_atoms": 0.25, "formation_energy_eV_per_atom": -2.759, "structure_is_from": "the Materials Project"}], "energy_above_that_mixture_meV_per_atom": 79}, "structure": {"cell": {"a": 12.945, "b": 5.664, "c": 8.182, "beta": 108.74}, "sites": [["Na", "4a", 0, 0.1824, 0], ["Na", "4a", 0.034, 0.2864, 0.643], ["Na", "4a", 0.1574, 0.1976, 0.3828], ["Na", "4a", 0.2036, 0.321, 0.0277], ["Ba", "4a", 0.3519, 0.223, 0.7628], ["O", "4a", 0.0363, 0.4874, 0.3801], ["O", "4a", 0.1665, 0.0108, 0.6474], ["O", "4a", 0.3609, 0.4771, 0.0278]], "relaxed_in": "r²SCAN", "before_relaxation": {"source": "a calculated one from the Materials Project", "space_group": "Cc", "cell": {"a": 13.142, "b": 5.797, "c": 8.278, "beta": 108.9}, "sites": [["Na", "4a", 0, 0.1733, 0], ["Na", "4a", 0.0415, 0.2919, 0.6597], ["Na", "4a", 0.1503, 0.1865, 0.3887], ["Na", "4a", 0.2098, 0.3251, 0.0498], ["Ba", "4a", 0.3564, 0.2198, 0.778], ["O", "4a", 0.0407, 0.4898, 0.3986], ["O", "4a", 0.1704, 0.0107, 0.6567], ["O", "4a", 0.3719, 0.4617, 0.0558]]}}, "notes_on_the_results": {"notes": ["DFT reaches this structure both by itself and after a learned potential has taken the relaxation's first steps. No distortion of lower symmetry was looked for, except any that an order of spins or orbitals brings, so the crystal may be unstable against one.", "Through their 3 O, Na1 and Na4 each share edges with 2 Na, and corners with 7 Na (Na–O–Na 85 to 170°) and 4 Ba. Through their 4 O, Na2 and Na3 each share edges with 2 Na and 1 Ba, and corners with 11 Na (Na–O–Na 85 to 178°) and 3 Ba. Through its 4 O, Ba shares edges with 2 Na, and corners with 14 Na and 2 Ba (Ba–O–Ba 172°).", "Learned potentials relaxed some other structures of this formula and put them higher, and DFT didn't calculate them, so one may still be lower.", "No moments survive from a start with parallel spins.", "The band gap is indirect, from a point near k = (1, 0.27, 0) to Γ. The least direct gap lies at Γ. Here k is in the reciprocal axes of the conventional cell."]}, "run_times": {"relaxation_and_ground_state": ["The learned potential PET-MAD, first guess at the structure, which DFT may not use (16 atoms): 16 s on 4 vCPUs (AMD EPYC).", "r²SCAN single point, 2 runs (16 atoms, 36 k-points, spin-polarised): 37 to 38 s each on 4 vCPUs (Intel Xeon).", "r²SCAN single point (16 atoms, 135 k-points): 15 s on 16 vCPUs (Intel Xeon).", "r²SCAN relaxation, 2 runs (16 atoms): 6 s (30 k-points, 4 steps) and 16 s (36 k-points, 7 steps) on 16 vCPUs.", "r²SCAN single point with band energies (16 atoms, 36 k-points, bands at 87 k-points): 16 s on 16 vCPUs (Intel Xeon).", "r²SCAN single point with band energies, 2 runs (16 atoms, 36 k-points): 22 s (bands at 14 k-points) and 24 s (bands at 15 k-points) on 4 vCPUs (Intel Xeon).", "Together these used 23 vCPU-minutes."]}}